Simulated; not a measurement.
{"material": "amorphous SiO₂/largely crystalline HfO₂ with an oxide layer of 75% Ac and 25% Sr", "family": "dipole layers between amorphous silica and largely crystalline hafnia", "design": {"dopant": "Ac", "codopant": "Sr", "share": 25}, "added_cations_1e14_per_cm2": {"Ac": 5.44, "Sr": 1.81}, "method": "Learned potentials made this structure. NEP89 quenched the two films, and PET-MAD relaxed them, and then, with every mass set to 25 u, melted the middle of the stack at 5000 K, held it at 3200 K for 4.5 ps, cooled it to 1400 K in 9 ps and then to 100 K, and relaxed it. r²SCAN at 500 eV (PAW, Γ point, dipole correction) then relaxed it for up to 12 steps, towards 0.12 eV/Å. Atoms tagged 0 stayed where the potentials put them, and those tagged 2 moved as one body. The undoped stacks' and crystalline oxides' values were calculated beforehand in the DFT code, with the same PAW files. A threshold shift is the vacuum step of a blank, which is the same stack with a layer of HfO₂, less this stack's.", "check_against_measurements": "This method missed its check: for six elements, differences between mean shifts were 0.32 V off, where 0.25 was allowed and predicting no change gives 0.44. That supports a large change's direction, and not its size. The other quantities are unchecked. No measured shift was compared for Ac. Measured with Sr alone, in other stacks: the most negative of five caps of unknown dose (Kirsch et al., Applied Physics Letters, 2008), whose shifts were 0.25 to 0.6 V in size (Sivasubramani et al., VLSI Symposium 2007).", "limits": "There is no silicon channel, gate metal or fixed charge, and the layer was put at the interface by hand. The potentials have no explicit long-range electrostatics. PET-MAD's energies favour large dipoles more than r²SCAN's do, so it probably exaggerates differences between layers. The slab's free faces can set its gap. The melt's height is fixed by an assumed volume for each oxide, which the added thickness mostly repeats.", "note": "This is one small glass. Its step scatters from glass to glass by 0.6 to 1.2 V, depending on the layer, so only the mean of many is a prediction. A state's shares are as the DFT code divides it among the atoms, and another division would give other shares.", "zero_of_the_shifts": "The blank only adds HfO₂ to HfO₂, which should shift nothing, yet its vacuum step lies 0.26 ± 0.05 V from that of the stack with no layer, for an unknown cause. So the zero of these shifts is unsure by about that much, and those from the blank were mostly more negative than the measured ones.", "threshold_shift_of_all_cells_V": {"mean": -0.721, "standard_error": 0.079, "cells": 128, "mean_from_the_stack_with_no_layer": -0.456}, "r2SCAN": {"vacuum_step_hafnia_less_silica_eV": -1.238, "slab_gap_eV": 3.8, "highest_filled_state_shares": {"O": 0.94, "Si": 0.0, "Hf": 0.03, "Ac": 0.01, "Sr": 0.02}, "lowest_empty_state_shares": {"O": 0.46, "Si": 0.0, "Hf": 0.53, "Ac": 0.0, "Sr": 0.0}, "threshold_shift_V": -0.158, "largest_force_left_eV_per_angstrom": 0.117, "dopants": {"Ac": {"effective_coordination_number": 6.08, "oxygen_bond_angstrom": 2.559, "share_of_its_oxygens_on_Si": 0.43, "share_of_its_oxygens_on_Hf": 0.57}, "Sr": {"effective_coordination_number": 4.99, "oxygen_bond_angstrom": 2.515, "share_of_its_oxygens_on_Si": 0.75, "share_of_its_oxygens_on_Hf": 0.25}}, "Si_O_Si_bridges": 41, "oxygens_on_one_Si": 14, "O_O_bonds": 0}, "structure_from_the_learned_potentials": {"cell_angstrom": [10.5, 10.5, 30.0], "elements": "O O Si O Si O O O O O Si Si O O O O O O O Si O O Si O O O O O Si O O O O Si O Si O Si O O Si O O O Si O O O Si O Si Si Si Si Si O O O O O O O O O Si Si Si Si O Si O Si O O O Hf O O O O O O O Hf Hf O O O O O Hf Hf O O O O O O Hf Hf O O Hf O Hf O O Hf Hf O Hf Hf O O Hf O Hf O O Hf O O O O O O Hf O Hf O O Hf O O O Hf O Hf Hf O O Hf Hf O O Ac Ac O Ac O Sr Ac O Sr O O O Ac Ac O O O O", "tags": "1110110010000111110001001100101010111010100110110100000000110000011111112122121211122221112122111121111112211221122212222121222211221112112221121111111111111111111", "positions_angstrom": [[2.698, 2.174, 17.697], [10.182, 4.781, 9.767], [2.228, 0.588, 9.728], [2.556, 7.418, 8.955], [1.708, 2.413, 16.433], [9.273, 9.075, 16.392], [2.048, 0.667, 8.128], [3.734, 3.728, 6.194], [1.772, 9.521, 10.081], [0.396, 8.59, 7.91], [4.088, 7.032, 8.604], [5.14, 9.681, 7.075], [4.251, 5.845, 7.517], [4.645, 10.26, 15.943], [8.02, 0.607, 13.504], [6.572, 7.666, 12.321], [0.215, 7.379, 10.255], [2.212, 3.456, 12.556], [7.866, 5.01, 7.805], [4.957, 4.532, 6.878], [5.914, 10.472, 8.277], [8.283, 10.441, 9.477], [1.022, 4.642, 8.768], [4.654, 8.32, 7.814], [6.391, 1.361, 10.63], [6.199, 9.089, 10.398], [7.579, 8.41, 8.106], [7.849, 2.363, 8.544], [1.32, 5.453, 16.995], [9.134, 9.117, 6.033], [1.061, 3.937, 16.368], [1.551, 3.405, 7.856], [7.231, 4.226, 10.182], [1.189, 8.236, 9.258], [8.686, 6.175, 11.573], [10.125, 5.99, 10.873], [3.324, 5.676, 12.191], [7.139, 3.821, 8.624], [7.412, 3.066, 12.67], [9.204, 5.132, 5.662], [2.145, 4.766, 11.619], [6.347, 9.361, 6.0], [3.873, 10.435, 6.402], [2.16, 4.732, 9.966], [5.368, 7.96, 11.209], [7.524, 7.031, 5.919], [6.328, 5.239, 12.447], [5.041, 3.282, 11.344], [2.306, 0.413, 6.544], [3.819, 1.058, 9.908], [7.704, 5.474, 6.256], [7.001, 9.549, 9.1], [0.225, 5.644, 6.05], [2.143, 3.384, 6.314], [7.676, 8.526, 6.48], [5.615, 3.677, 8.095], [6.231, 4.824, 5.85], [2.024, 1.841, 5.81], [4.907, 6.885, 10.035], [8.914, 1.772, 11.113], [0.423, 7.21, 5.594], [0.58, 5.734, 7.643], [1.295, 9.807, 5.878], [1.266, 4.502, 5.485], [0.193, 8.676, 6.318], [6.545, 3.898, 11.576], [7.501, 6.407, 12.714], [7.88, 1.432, 9.912], [0.704, 5.571, 12.068], [8.578, 1.897, 12.708], [0.544, 1.305, 16.277], [4.808, 1.631, 11.043], [9.233, 7.028, 22.68], [5.619, 5.548, 18.505], [7.483, 9.78, 24.454], [5.736, 8.491, 24.074], [4.694, 8.648, 19.668], [2.237, 4.508, 22.491], [3.454, 7.949, 17.132], [3.987, 2.098, 24.513], [8.862, 7.778, 19.123], [4.245, 1.14, 12.467], [6.859, 3.404, 19.49], [9.239, 3.249, 24.078], [0.485, 0.664, 22.98], [5.741, 4.499, 22.494], [0.489, 2.098, 24.507], [8.185, 5.766, 17.625], [0.692, 1.443, 20.795], [0.29, 5.565, 20.856], [9.234, 8.492, 24.073], [5.599, 4.746, 20.322], [3.98, 9.782, 24.448], [7.484, 7.34, 24.501], [6.96, 9.349, 18.195], [6.547, 1.918, 17.547], [4.659, 0.609, 18.376], [7.417, 5.9, 20.762], [7.485, 5.909, 22.974], [2.58, 1.769, 19.752], [7.18, 0.594, 20.767], [1.716, 9.513, 14.49], [4.98, 9.184, 17.634], [8.34, 3.434, 16.142], [2.919, 9.189, 20.401], [3.982, 7.342, 24.5], [3.985, 4.537, 24.446], [6.976, 4.004, 17.471], [2.109, 5.685, 19.842], [0.48, 9.783, 24.445], [3.983, 5.911, 22.974], [8.004, 7.871, 17.282], [3.884, 0.593, 20.884], [7.489, 2.096, 24.515], [3.986, 0.664, 22.986], [0.487, 4.538, 24.442], [4.516, 6.17, 16.841], [5.739, 9.75, 22.496], [2.236, 7.03, 22.676], [5.739, 3.246, 24.081], [2.238, 1.778, 22.692], [4.405, 2.99, 20.04], [5.735, 7.024, 22.684], [6.035, 7.575, 16.63], [2.232, 9.754, 22.49], [9.237, 4.503, 22.491], [2.238, 3.25, 24.076], [5.738, 1.775, 22.699], [4.692, 1.697, 16.506], [1.07, 6.5, 15.8], [9.236, 1.778, 22.694], [7.486, 0.661, 22.987], [1.676, 3.617, 19.872], [2.08, 10.317, 19.052], [5.733, 1.916, 14.874], [2.234, 8.494, 24.07], [2.776, 5.412, 17.79], [5.894, 1.61, 19.636], [0.484, 5.913, 22.969], [7.49, 4.536, 24.449], [9.229, 9.753, 22.494], [10.444, 3.314, 20.883], [9.14, 5.786, 19.447], [0.485, 7.342, 24.496], [2.863, 2.295, 15.247], [7.031, 8.677, 20.563], [1.208, 9.175, 16.767], [9.33, 3.733, 19.432], [4.422, 3.875, 13.91], [3.935, 6.024, 14.948], [9.724, 4.707, 14.63], [2.577, 7.452, 13.592], [0.424, 5.799, 18.295], [5.705, 10.201, 13.675], [8.1, 6.356, 14.164], [3.909, 5.796, 20.812], [5.231, 4.11, 16.42], [1.61, 1.165, 13.061], [8.502, 1.161, 15.852], [1.88, 7.638, 19.831], [1.382, 1.428, 10.764], [4.212, 8.54, 12.162], [9.858, 2.366, 13.592]]}, "structure_after_r2SCAN": {"cell_angstrom": [10.5, 10.5, 30.0], "elements": "O O Si O Si O O O O O Si Si O O O O O O O Si O O Si O O O O O Si O O O O Si O Si O Si O O Si O O O Si O O O Si O Si Si Si Si Si O O O O O O O O O Si Si Si Si O Si O Si O O O Hf O O O O O O O Hf Hf O O O O O Hf Hf O O O O O O Hf Hf O O Hf O Hf O O Hf Hf O Hf Hf O O Hf O Hf O O Hf O O O O O O Hf O Hf O O Hf O O O Hf O Hf Hf O O Hf Hf O O Ac Ac O Ac O Sr Ac O Sr O O O Ac Ac O O O O", "tags": "1110110010000111110001001100101010111010100110110100000000110000011111112122121211122221112122111121111112211221122212222121222211221112112221121111111111111111111", "positions_angstrom": [[2.716, 2.415, 17.617], [10.17, 4.777, 9.748], [2.225, 0.59, 9.729], [2.556, 7.418, 8.955], [1.734, 2.563, 16.337], [9.202, 9.248, 16.213], [2.048, 0.667, 8.128], [3.734, 3.728, 6.194], [1.755, 9.525, 10.073], [0.396, 8.59, 7.91], [4.088, 7.032, 8.604], [5.14, 9.681, 7.075], [4.251, 5.845, 7.517], [4.534, 10.442, 15.92], [7.935, 0.607, 13.375], [6.541, 7.708, 12.309], [0.19, 7.385, 10.225], [2.197, 3.522, 12.547], [7.866, 5.01, 7.805], [4.957, 4.532, 6.878], [5.914, 10.472, 8.277], [8.279, 10.444, 9.483], [1.022, 4.642, 8.768], [4.654, 8.32, 7.814], [6.375, 1.381, 10.603], [6.189, 9.095, 10.379], [7.579, 8.41, 8.106], [7.849, 2.363, 8.544], [1.319, 5.597, 16.85], [9.134, 9.117, 6.033], [1.054, 4.07, 16.265], [1.551, 3.405, 7.856], [7.253, 4.277, 10.155], [1.189, 8.236, 9.258], [8.671, 6.214, 11.545], [10.101, 5.997, 10.838], [3.325, 5.736, 12.115], [7.139, 3.821, 8.624], [7.353, 3.102, 12.607], [9.204, 5.132, 5.662], [2.144, 4.81, 11.594], [6.347, 9.361, 6.0], [3.873, 10.435, 6.402], [2.156, 4.754, 9.945], [5.34, 7.985, 11.193], [7.524, 7.031, 5.919], [6.314, 5.29, 12.39], [5.019, 3.348, 11.224], [2.306, 0.413, 6.544], [3.822, 1.036, 9.901], [7.704, 5.474, 6.256], [7.001, 9.549, 9.1], [0.225, 5.644, 6.05], [2.143, 3.384, 6.314], [7.676, 8.526, 6.48], [5.615, 3.677, 8.095], [6.231, 4.824, 5.85], [2.024, 1.841, 5.81], [4.92, 6.89, 10.017], [8.915, 1.846, 11.062], [0.423, 7.21, 5.594], [0.58, 5.734, 7.643], [1.295, 9.807, 5.878], [1.266, 4.502, 5.485], [0.193, 8.676, 6.318], [6.517, 3.951, 11.513], [7.478, 6.455, 12.685], [7.87, 1.436, 9.902], [0.682, 5.592, 12.034], [8.505, 1.916, 12.643], [0.604, 1.428, 16.18], [4.797, 1.68, 11.013], [9.246, 7.28, 22.544], [5.608, 5.757, 18.36], [7.496, 10.033, 24.317], [5.749, 8.744, 23.938], [4.695, 8.874, 19.59], [2.25, 4.76, 22.354], [3.452, 8.095, 17.075], [4.0, 2.35, 24.376], [8.898, 7.991, 18.946], [4.254, 1.256, 12.462], [6.894, 3.659, 19.401], [9.252, 3.501, 23.942], [0.498, 0.916, 22.843], [5.754, 4.752, 22.357], [0.502, 2.35, 24.371], [8.165, 5.965, 17.515], [0.709, 1.661, 20.674], [0.311, 5.81, 20.716], [9.247, 8.745, 23.936], [5.612, 4.998, 20.171], [3.993, 10.034, 24.312], [7.497, 7.592, 24.364], [6.953, 9.55, 18.043], [6.597, 2.119, 17.503], [4.688, 0.837, 18.317], [7.435, 6.166, 20.633], [7.498, 6.161, 22.838], [2.626, 2.0, 19.631], [7.24, 0.855, 20.662], [1.708, 9.602, 14.421], [4.951, 9.367, 17.551], [8.346, 3.62, 16.04], [2.915, 9.412, 20.291], [3.995, 7.594, 24.364], [3.998, 4.789, 24.309], [6.994, 4.194, 17.333], [2.123, 5.917, 19.668], [0.494, 10.035, 24.308], [3.996, 6.163, 22.838], [7.964, 8.051, 17.113], [3.881, 0.822, 20.784], [7.502, 2.348, 24.378], [3.999, 0.916, 22.85], [0.5, 4.791, 24.305], [4.505, 6.362, 16.684], [5.752, 10.003, 22.359], [2.249, 7.282, 22.54], [5.752, 3.498, 23.944], [2.251, 2.03, 22.555], [4.438, 3.224, 19.927], [5.748, 7.276, 22.547], [6.004, 7.792, 16.461], [2.246, 10.006, 22.354], [9.25, 4.755, 22.354], [2.251, 3.502, 23.94], [5.751, 2.027, 22.562], [4.719, 1.88, 16.45], [1.054, 6.605, 15.629], [9.249, 2.031, 22.558], [7.5, 0.913, 22.851], [1.707, 3.845, 19.77], [2.126, 10.536, 18.923], [5.85, 1.953, 14.877], [2.247, 8.746, 23.933], [2.774, 5.572, 17.64], [5.946, 1.861, 19.536], [0.497, 6.165, 22.832], [7.503, 4.789, 24.312], [9.242, 10.006, 22.357], [10.478, 3.548, 20.751], [9.156, 6.021, 19.296], [0.498, 7.595, 24.36], [2.905, 2.437, 15.175], [7.118, 8.92, 20.422], [1.181, 9.321, 16.711], [9.368, 3.956, 19.31], [4.437, 3.97, 13.806], [3.937, 6.152, 14.826], [9.755, 4.775, 14.471], [2.452, 7.524, 13.49], [0.428, 5.993, 18.142], [5.633, 10.223, 13.651], [8.087, 6.425, 14.129], [3.903, 6.026, 20.678], [5.241, 4.24, 16.311], [1.575, 1.226, 13.081], [8.416, 1.285, 15.773], [1.874, 7.869, 19.689], [1.382, 1.457, 10.736], [4.187, 8.606, 12.108], [9.756, 2.408, 13.551]]}, "run_times": ["melt and quench of 2 cells with the learned potential PET-MAD, 64 runs (163 atoms): 2,123 to 6,211 s each on 4 vCPUs (AMD EPYC, Intel Xeon).", "r²SCAN relaxation, 128 runs (163 atoms): 343 to 2,501 s each on 16 vCPUs (AMD EPYC, Intel Xeon).", "HSE06 single point, 4 runs (163 atoms): 776 to 2,224 s each on 16 vCPUs (AMD EPYC, Intel Xeon)."]}